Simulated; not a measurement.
{"material": "amorphous B₆₀N₃₀C₁₀ at 2.279 g/cm³", "nominal_atomic_percent": {"B": 60.0, "C": 10.0, "N": 30.0}, "how_its_cells_were_made": "Learned potentials (NEPs) cooled 6 melts of about 100 atoms (starting temperature 3800 to 4200 K) at 8.3 to 130 K/ps, at the stated density. Of several coolings of each, the amorphous one of lowest energy was annealed by the learned potential PET-MAD. The amorphous ones were 6 from NEP89. VASP, in r²SCAN+rVV10 without spin, then relaxed each glass's atoms at 0 K. Springs hindered gas molecules from forming while it was hot, and where there is Si they also hinder any O from bonding to C or H. The density is an input. So fast a quench leaves far more dangling bonds than a real film has, and the composition may really crystallise or unmix.", "cell": "Number 3 of 6. One cell's values scatter about the glass's.", "atoms_in_the_cell": {"B": 60, "C": 10, "N": 30}, "structure": {"method": "A learned potential's quench, last relaxed in r²SCAN+rVV10 by our DFT code.", "cubic_cell_side_angstrom": 9.533, "positions_angstrom": {"B": [[8.79, 0.01, 2.88], [3.34, 5.03, 1.55], [0.44, 0.44, 7.1], [2.49, 1.89, 4.28], [1.23, 4.77, 2.65], [8.06, 3.44, 8.07], [5.45, 7.8, 5.63], [5.62, 5.45, 4.75], [4.47, 0.21, 0.17], [1.0, 7.49, 7.98], [5.81, 2.73, 5.58], [4.96, 2.5, 1.11], [7.92, 6.7, 5.26], [2.8, 2.25, 9.3], [6.82, 1.13, 0.33], [7.12, 7.43, 8.03], [0.52, 4.99, 4.92], [7.71, 4.23, 4.76], [9.25, 5.65, 8.85], [4.63, 4.13, 1.0], [0.45, 3.38, 0.55], [3.46, 2.71, 6.72], [8.01, 6.2, 7.3], [8.97, 4.78, 7.38], [6.19, 6.08, 8.65], [8.01, 2.72, 4.07], [1.99, 5.59, 6.67], [1.93, 0.67, 5.98], [6.36, 7.65, 3.44], [1.49, 6.92, 0.8], [8.25, 9.26, 4.72], [7.14, 3.02, 2.56], [0.97, 3.07, 6.28], [3.47, 1.04, 2.13], [4.18, 6.38, 2.91], [9.15, 2.56, 2.73], [4.39, 5.72, 6.76], [3.06, 5.02, 4.68], [3.18, 7.93, 6.66], [8.52, 1.76, 8.12], [1.51, 9.35, 3.27], [8.04, 5.42, 2.92], [6.45, 8.56, 8.85], [8.35, 1.38, 5.19], [8.5, 7.86, 6.92], [8.6, 9.06, 9.03], [4.58, 8.41, 1.9], [6.5, 0.38, 4.66], [2.71, 6.53, 1.99], [0.1, 7.19, 2.57], [7.6, 6.87, 0.94], [4.4, 4.02, 8.73], [2.58, 8.25, 1.16], [6.04, 0.63, 2.61], [6.14, 4.87, 1.31], [6.94, 4.62, 7.07], [1.11, 1.14, 1.42], [9.3, 1.92, 6.61], [4.46, 0.54, 6.08], [3.46, 3.48, 2.23]], "C": [[0.09, 8.73, 7.89], [5.26, 5.1, 7.93], [7.13, 9.11, 3.33], [8.6, 5.46, 4.45], [1.42, 2.19, 0.35], [0.72, 4.62, 6.47], [6.3, 4.28, 5.55], [9.01, 4.16, 9.08], [6.81, 1.86, 4.77], [6.37, 1.94, 1.65]], "N": [[6.37, 6.84, 4.77], [0.35, 3.71, 2.08], [1.7, 4.79, 4.09], [8.3, 6.64, 2.18], [7.71, 8.05, 0.09], [3.46, 3.06, 8.19], [3.9, 1.51, 0.63], [7.01, 4.47, 2.39], [6.6, 5.94, 0.49], [3.24, 5.0, 6.15], [5.26, 7.31, 2.59], [8.12, 0.9, 9.15], [9.38, 1.2, 2.21], [1.19, 6.26, 2.23], [4.32, 5.45, 4.02], [2.03, 7.04, 7.06], [3.18, 9.4, 6.49], [4.66, 0.18, 2.57], [1.89, 0.58, 4.42], [3.17, 2.32, 3.04], [2.26, 2.35, 5.85], [8.39, 8.1, 5.49], [5.51, 9.23, 5.49], [4.65, 2.03, 6.14], [3.92, 8.46, 0.54], [4.43, 7.18, 6.4], [0.29, 8.51, 3.06], [0.76, 6.55, 9.13], [2.18, 0.14, 1.97], [5.82, 0.24, 9.26]]}}, "density": {"method": "It's an input.", "g_per_cm3": 2.28}, "pressure": {"method": "The static pressure at that density, in r²SCAN+rVV10 by our DFT code.", "known_error": "It was within 1.5 GPa of VASP's in 19 films. It depends on the quench, and isn't a prediction of a deposited film's stress.", "gpa": -7.6}, "thermal_conductivity": {"method": "Calculated by the harmonic theory of Allen and Feldman, in r²SCAN+rVV10 without spin, by our plane-wave PAW DFT code. That relaxed the cell's atoms again at its volume, to 0.003 eV/Å, and found its force constants by perturbation theory, at 500 eV and the k-point (¼, ¼, ¼). They were interpolated to 4×4×4 wavevectors, with the long-ranged forces of the Born charges. A mode's diffusivity sums its couplings to the others by the heat flux, and we gave that sum's delta function a Gaussian's standard deviation of 2.2 meV, which is four spacings of the lower half of the modes. The modes have Bose–Einstein statistics, and the structure is frozen at every temperature. Anharmonicity, the long free paths of sound waves, any electrons' heat and a film's interfaces are left out.", "known_error": "It failed its check, and can read far too low. For 17 films of silicon nitride, silicon and carbon at room temperature, it gave a median 0.7 of the measured value, and 0.4 to 1.0 for eight in ten. It told them apart no better than one constant does. Hydrogenated silicon came out at a third of the measured value, and a bulk diamond-like carbon at under a tenth. Three carbon films read 0.8 to 1.5 at room temperature, and 0.4 to 0.9 at 100 K.", "cautions": ["Some of these results are doubtful; see the notes after them."], "at_300_k_w_per_m_k": 1.63, "along_x_y_and_z_at_300_k_w_per_m_k": [1.58, 2.02, 1.29], "by_temperature_w_per_m_k": {"100 K": 0.431, "150 K": 0.776, "200 K": 1.11, "250 K": 1.39, "300 K": 1.63, "400 K": 1.98, "500 K": 2.2, "600 K": 2.35}, "notes_on_the_results": {"cautions": ["In this cell, halving or doubling the Gaussian changes the value at 100 K by 20%."]}}, "dielectric_response": {"method": "Perturbation theory in r²SCAN+rVV10 by our DFT code, on a shifted 2×2×2 mesh, with the ions' part from the harmonic modes at Γ. One soft mode can dominate that part in a cell.", "known_error": "These weren't checked against measurements, and defect levels in a quenched cell's gap can inflate them. In 16 cells the electronic constant was a median 7% above that of a method in VASP, and the static one 11%.", "electronic_dielectric_constant": 8.75, "static_dielectric_constant": 14.8, "mean_born_charges_e": {"B": 1.55, "C": -1.99, "N": -2.44}}, "run_times": ["r²SCAN+rVV10 relaxation, perturbation theory with a field and Allen–Feldman sums in our DFT code (100 atoms): 397 s on 16 vCPUs (AMD EPYC)."]}